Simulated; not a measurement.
{"series": "Core levels after adsorption of compounds of Ta on bare RuAl(110)", "what_changes": "the ligands", "about": "These values are gathered from the members' own records, and the series may have further members that aren't given here. A pair of members is compared in the methods that have both. The methods disagree on it if two put it in opposite orders, each by more than any stated margin, and it's otherwise too close to tell if one is within that margin. Signs are counted likewise. A percentage is null where the mean size is within the margin. Agreement between methods doesn't show that they're right.", "quantities": [{"quantity": "Ta 4f7/2 binding energy from the Fermi level, in eV", "methods_and_checks": ["Plane-wave PAW DFT in VASP 6.6.1, as the difference of total energies with and without a core hole, corrected on a surface for the hole's periodic images. Each functional takes the same structure, which r²SCAN+rVV10 in our DFT code relaxed, mostly from a learned potential's proposal. Each element's binding energies are tied to one measured line, so the functionals' agreement on their size shows little, and it's their changes between members that test them. The runs have a frozen core, and on our test molecules r²SCAN's 2p shifts of Al, Si, P and S were on average 6 to 7% larger than all-electron PySCF's, by up to 0.6 eV, and some metals' were off by as large a share or more. A small shift whose initial- and final-state parts nearly cancel can be off by a larger one. A member with unlike atoms of an element gives the sort that its note names. Unless the quantity names an element, that atom can be of another element from one member to the next, as the one that binds comes first. Outside metals each face has its own zero, its vacuum level, so a change of binding energy between faces includes that of their potentials, and spectra wouldn't show it as it stands. Members can differ in their site and coverage, and their own records have the known errors."], "members": [{"member": "TaF5", "note": "4f7/2 of Ta in TaF5, bonded to 5 F, and to 2 Ru and Al of the surface; its sort is unchecked against measurements", "r²SCAN": 25.43, "RPBE": 25.15, "PBEsol": 25.05}, {"member": "TaCl5", "note": "4f7/2 of Ta in TaCl5, bonded to 5 Cl, and to Al of the surface; its sort is unchecked against measurements", "r²SCAN": 24.49, "RPBE": 24.24, "PBEsol": 24.17}, {"member": "Ta(NMe2)5", "note": "4f7/2 of Ta in Ta(NMe2)5, bonded to 5 N, and to 2 Al of the surface; its sort is unchecked against measurements", "r²SCAN": 24.43, "RPBE": 24.16, "PBEsol": 24.05}], "agreement": {"margin": 0.1, "all methods": {"on_each_member's_sign": {"agree": 3, "disagree": 0}, "on_each_pair's_order": {"agree": 2, "disagree": 0, "too_close_to_tell": 1}}, "RPBE against r²SCAN": {"on_each_member's_sign": {"agree": 3, "disagree": 0}, "on_each_pair's_order": {"agree": 2, "disagree": 0, "too_close_to_tell": 1}, "mean_difference": -0.267, "mean_absolute_difference_as_percent_of_the_mean_size": 1.1, "mean_absolute_difference_in_changes_between_members_as_percent_of_their_mean_size": 3.0}, "PBEsol against r²SCAN": {"on_each_member's_sign": {"agree": 3, "disagree": 0}, "on_each_pair's_order": {"agree": 2, "disagree": 0, "too_close_to_tell": 1}, "mean_difference": -0.36, "mean_absolute_difference_as_percent_of_the_mean_size": 1.5, "mean_absolute_difference_in_changes_between_members_as_percent_of_their_mean_size": 6.0}}}, {"quantity": "shift of the named atom's line from the free molecule's, in eV", "methods_and_checks": ["Plane-wave PAW DFT in VASP 6.6.1, as the difference of total energies with and without a core hole, corrected on a surface for the hole's periodic images. Each functional takes the same structure, which r²SCAN+rVV10 in our DFT code relaxed, mostly from a learned potential's proposal. Each element's binding energies are tied to one measured line, so the functionals' agreement on their size shows little, and it's their changes between members that test them. The runs have a frozen core, and on our test molecules r²SCAN's 2p shifts of Al, Si, P and S were on average 6 to 7% larger than all-electron PySCF's, by up to 0.6 eV, and some metals' were off by as large a share or more. A small shift whose initial- and final-state parts nearly cancel can be off by a larger one. A member with unlike atoms of an element gives the sort that its note names. Unless the quantity names an element, that atom can be of another element from one member to the next, as the one that binds comes first. Outside metals each face has its own zero, its vacuum level, so a change of binding energy between faces includes that of their potentials, and spectra wouldn't show it as it stands. Members can differ in their site and coverage, and their own records have the known errors."], "members": [{"member": "TaF5", "note": "4f7/2 of Ta in TaF5, bonded to 5 F, and to 2 Ru and Al of the surface; counted from free TaF5's Ta bonded to 5 F; its sort is unchecked against measurements", "r²SCAN": -5.81, "RPBE": -5.6, "PBEsol": -5.49}, {"member": "TaCl5", "note": "4f7/2 of Ta in TaCl5, bonded to 5 Cl, and to Al of the surface; counted from free TaCl5's Ta bonded to 5 Cl; its sort is unchecked against measurements", "r²SCAN": -4.61, "RPBE": -4.48, "PBEsol": -4.28}, {"member": "Ta(NMe2)5", "note": "4f7/2 of Ta in Ta(NMe2)5, bonded to 5 N, and to 2 Al of the surface; counted from free Ta(NMe2)5's Ta bonded to 5 N; its sort is unchecked against measurements", "r²SCAN": -0.2, "RPBE": -0.27, "PBEsol": -0.05}], "agreement": {"margin": 0.1, "all methods": {"on_each_member's_sign": {"agree": 2, "disagree": 0, "too_close_to_tell": 1}, "on_each_pair's_order": {"agree": 3, "disagree": 0}}, "RPBE against r²SCAN": {"on_each_member's_sign": {"agree": 3, "disagree": 0}, "on_each_pair's_order": {"agree": 3, "disagree": 0}, "mean_difference": 0.09, "mean_absolute_difference_as_percent_of_the_mean_size": 3.9, "mean_absolute_difference_in_changes_between_members_as_percent_of_their_mean_size": 5.0}, "PBEsol against r²SCAN": {"on_each_member's_sign": {"agree": 2, "disagree": 0, "too_close_to_tell": 1}, "on_each_pair's_order": {"agree": 3, "disagree": 0}, "mean_difference": 0.267, "mean_absolute_difference_as_percent_of_the_mean_size": 7.5, "mean_absolute_difference_in_changes_between_members_as_percent_of_their_mean_size": 3.2}}}, {"quantity": "shift from the substrate's own line, of a surface atom that the species has changed, in eV", "methods_and_checks": ["Plane-wave PAW DFT in VASP 6.6.1, as the difference of total energies with and without a core hole, corrected on a surface for the hole's periodic images. Each functional takes the same structure, which r²SCAN+rVV10 in our DFT code relaxed, mostly from a learned potential's proposal. Each element's binding energies are tied to one measured line, so the functionals' agreement on their size shows little, and it's their changes between members that test them. The runs have a frozen core, and on our test molecules r²SCAN's 2p shifts of Al, Si, P and S were on average 6 to 7% larger than all-electron PySCF's, by up to 0.6 eV, and some metals' were off by as large a share or more. A small shift whose initial- and final-state parts nearly cancel can be off by a larger one. A member with unlike atoms of an element gives the sort that its note names. Unless the quantity names an element, that atom can be of another element from one member to the next, as the one that binds comes first. Outside metals each face has its own zero, its vacuum level, so a change of binding energy between faces includes that of their potentials, and spectra wouldn't show it as it stands. Members can differ in their site and coverage, and their own records have the known errors."], "members": [{"member": "TaF5", "note": "3d5/2 of surface Ru bonded to 6 Al and 4 Ru, and to F and Ta of the species; its sort is unchecked against measurements", "r²SCAN": 0.19, "RPBE": 0.16, "PBEsol": 0.18}, {"member": "TaCl5", "note": "3d5/2 of surface Ru bonded to 6 Al and 4 Ru, and to Cl of the species; its sort is unchecked against measurements", "r²SCAN": 0.27, "RPBE": 0.25, "PBEsol": 0.26}, {"member": "Ta(NMe2)5", "note": "3d5/2 of surface Ru bonded to 6 Al and 4 Ru, and to N of the species; its sort is unchecked against measurements", "r²SCAN": 0.35, "RPBE": 0.32, "PBEsol": 0.34}], "agreement": {"margin": 0.1, "all methods": {"on_each_member's_sign": {"agree": 3, "disagree": 0}, "on_each_pair's_order": {"agree": 1, "disagree": 0, "too_close_to_tell": 2}}, "RPBE against r²SCAN": {"on_each_member's_sign": {"agree": 3, "disagree": 0}, "on_each_pair's_order": {"agree": 1, "disagree": 0, "too_close_to_tell": 2}, "mean_difference": -0.0267, "mean_absolute_difference_as_percent_of_the_mean_size": 9.9, "mean_absolute_difference_in_changes_between_members_as_percent_of_their_mean_size": 6.2}, "PBEsol against r²SCAN": {"on_each_member's_sign": {"agree": 3, "disagree": 0}, "on_each_pair's_order": {"agree": 1, "disagree": 0, "too_close_to_tell": 2}, "mean_difference": -0.01, "mean_absolute_difference_as_percent_of_the_mean_size": 3.7, "mean_absolute_difference_in_changes_between_members_as_percent_of_their_mean_size": 0.0}}}]}